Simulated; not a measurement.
{"formula": "LiAl(NH2)4", "space_group": "P2_1/c", "property": "point defect", "of": {"defect": "O on N's site", "site": ["N", "4e", 0.3113, 0.2382, 0.017]}, "method": {"name": "r²SCAN+rVV10 supercell at one k-point, searched from several starting structures in PBEsol, relaxed in VASP, given its energies by single points in our DFT code, corrected for its size, and set against HSE06's band edges", "program": "VASP 6.6.1 for the supercells' structures, with our DFT code for their energies, our DFT code for the band edges and the permittivity, and pydefect 0.10.1 for the correction", "known_error": "Twenty donors' levels were 0.15 eV from measured ones on average, but the seven deeper than 0.1 eV were 0.4 off and the worst 1.4; formation energies were 0.5 eV off for Schottky and Frenkel pairs, nearly all in halides, and a like calculation of neutral oxygen vacancies was 0.8 eV off. All those tests but the oxygen vacancies' had VASP's energies for the supercells, and not our DFT code's. The cells weren't relaxed again in our DFT code, which would usually change the energies only slightly."}, "notes": ["Charges from +1 to −1 were calculated, in a supercell of 112 atoms whose images lie 10.1 Å apart. There, at one mean-value k-point, away from Γ, VASP relaxed 13 defect structures with PBEsol, and then, with r²SCAN+rVV10, the best at each charge that the defect held. A relaxation stops, often at its first step in the second functional, once it is predicted to gain under 4 meV more in the first or 8 meV in the second, and that gain is counted. One that runs out of steps may have up to 50 meV left. The size correction (after Kumagai and Oba) uses a static permittivity of 3.7 to 4.4 by axis. Of the four sites that N has, only three were calculated.", "The remaining notes are on the crystal's structure and ground state.", "The gap in r²SCAN+rVV10 is typically 20 to 30% too narrow, by our tests."], "caution": "Some of these results are doubtful; see the notes after them.", "values": {"host_band_gap_eV": 5.01, "stable_charges": [1, -1], "further_charges_may_be_stable": true, "transition_levels": [{"charges": "+1/-1", "above_valence_band_eV": 3.78, "below_conduction_band_eV": 1.23}], "formation_energy_with_fermi_level_at_valence_band_top_eV": {"+1": -1.58, "-1": 5.98}, "formation_energy_with_fermi_level_in_mid_gap_eV": 0.93, "growth_for_these_energies": {"chemical_potentials_from_elements_at_0_K_eV": {"O": -4.36, "N": -1.03}, "in_equilibrium_with": ["N₂ gas at 1000 K and 1 bar", "solid AlN from the Materials Project", "solid LiNH₂ from the Materials Project", "solid LiAlO₂ from the Materials Project"]}}, "structure": {"cell": {"a": 7.173, "b": 7.07, "c": 11.601, "beta": 126.99}, "sites": [["Li", "4e", 0.1507, 0.0384, 0.3772], ["Al", "4e", 0.3631, 0.7373, 0.3569], ["N", "4e", 0.2063, 0.5404, 0.2252], ["N", "4e", 0.2578, 0.7409, 0.969], ["N", "4e", 0.2618, 0.5381, 0.75], ["N", "4e", 0.3113, 0.2382, 0.017], ["H", "4e", 0.1023, 0.6953, 0.4274], ["H", "4e", 0.1421, 0.5592, 0.6422], ["H", "4e", 0.2088, 0.5474, 0.1385], ["H", "4e", 0.2368, 0.2498, 0.5686], ["H", "4e", 0.2461, 0.115, 0.9605], ["H", "4e", 0.2525, 0.0942, 0.7633], ["H", "4e", 0.3657, 0.7203, 0.5742], ["H", "4e", 0.3913, 0.038, 0.2605]], "relaxed_in": "r²SCAN+rVV10", "starting_structure": "a calculated one from the Open Quantum Materials Database"}, "ground_state": {"method": "r²SCAN+rVV10", "program": "our DFT code", "energy_above_hull_meV_per_atom": 0, "magnetic_order": "none"}, "notes_on_the_results": {"notes": ["Aligned by the mean electrostatic potential, HSE06's valence-band top lies 0.69 eV below r²SCAN+rVV10's, and its conduction-band bottom 0.38 eV above r²SCAN+rVV10's, whose gap is 3.94 eV with the supercell's settings. Unless it is said below, a deep level stays put while those edges move, so its depth changes by that edge's shift.", "The formation energies and levels are from single points in our DFT code with r²SCAN+rVV10, at the same k-point, on the structures that VASP relaxed: the perfect cell's and the defect's at charges of +1, 0 and −1. The elements' energies are our DFT code's too, as the chemical potentials are. The structures, the spins and the orbitals that decide which states count are VASP's. So are r²SCAN's own gap and band edges above.", "The level (+1/−1) is where those two charges cross, but the charge 0 may be stable between them, since no state was found that holds its electron, but with a calculated band mass of 0.49 free-electron masses that would be bound too tightly for a hydrogen-like model. The charge of −1 may not be stable at all, since the state at a charge of 0 may lie lower.", "At a charge of +1, it has 1 H at 0.97 Å, where N had 2 H at 1.02 Å (of which 1 H is now 1.83 Å away), and one H atom has moved 0.9 Å away from the defect's site. At a charge of −1, it has 1 H at 1.05 Å and 1 Al at 1.72 Å, where N had 2 H at 1.02 Å and 1 Al at 1.87 Å (of which 1 H is now 2.35 Å away), and lies 0.3 Å off the site, and one H atom has moved 1.6 Å away from the defect's site.", "By these energies the crystal can't form from H₂ and N₂ at 1000 K and 1 bar (−0.71 eV for H and −1.03 eV for N), so the growth that needs the least of those gases is taken, whether or not it is the best.", "It didn't settle on every site, so a lower one may have been missed.", "These further numbers aren't settled. By r²SCAN+rVV10's own states, at +1, 0 and −1, (+1/0) lies 0.06 eV inside the conduction band.", "With the Fermi level less than 1.58 eV above the valence-band top its energy is below zero, so it would form until it had pushed the Fermi level back.", "Only the nearest neighbours are listed, so longer bonds may be left out. HSE06 often makes so wide a gap too narrow, by a few tenths of an eV or, in the widest, by over 2 eV, so levels may lie further from one edge or both than is given, and one just inside the true gap may be missed. The edges' error also passes into the formation energies of charged states, and of those with a shallow or localised carrier.", "The remaining notes are on the crystal's structure and ground state.", "Learned potentials relaxed some other structures of this formula and put them higher, and DFT didn't calculate them, so one may still be lower."]}, "run_times": {"this_property": ["Our DFT code, r²SCAN single point, 2 runs (56 atoms): 7 s (96 k-points) and 12 s (24 k-points) on 16 vCPUs.", "Our DFT code, r²SCAN single point with band energies, 3 runs (56 atoms): from 5 s (24 k-points, bands at 5 k-points) to 14 s (48 k-points, bands at 4 k-points) on 16 vCPUs, summing to 28 s.", "Our DFT code, HSE06 single point (56 atoms, 12 k-points): 1.9 min on 16 vCPUs (Intel Xeon).", "Our DFT code, r²SCAN DFPT Γ-point phonons, permittivity and Born charges with their ground state (56 atoms, 24 k-points, further k-points of its own for the field's response): 1.9 min on 16 vCPUs (Intel Xeon).", "pydefect, finite-size charge corrections, 14 runs: 2 to 4 s each on 4 vCPUs (AMD EPYC), summing to 34 s.", "Our DFT code, r²SCAN+rVV10 single point, 4 runs (112 atoms, 1 k-point): from 20 s to 32 s (spin-polarised) on 4 vCPUs (Intel Xeon), summing to 96 s.", "Our DFT code, r²SCAN+rVV10 single point with band energies (56 atoms, 48 k-points, bands at 4 k-points): 37 s on 4 vCPUs (Intel Xeon).", "Its runs, timed or not, include those on the perfect crystal, and any on an element, but not those behind its hull of competing phases."]}}